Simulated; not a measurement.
{"formula": "Bi2Se3", "space_group": "R-3m", "property": "a dopant's or impurity's charge states, levels and formation energy", "of": {"defect": "interstitial Li"}, "series": ["Guests between the atoms in Bi2Se3 (R-3m)", "Li between the atoms in different crystals"], "results": {"r²SCAN+rVV10": {"method": {"name": "r²SCAN+rVV10 supercell at one k-point, searched from several starting structures in PBEsol, corrected for its size, and set against HSE06's band edges, with the energies of the states that are stable or nearly so from a larger supercell of 95 atoms at four k-points", "program": "VASP 6.6.1 for the supercells and the alignment of the band edges, and our DFT code for the host's permittivities, gap in HSE06 and competing phases, with our own scripts for the search, the relaxations and the size correction", "known_error": "As it's run here, against 10 measured levels of interstitials (all in Si or Ge), this method was 0.08 eV off on average, or 7% of the gap (18% at worst), where guessing mid-gap is 27% off. Any that it didn't find in the gap (2) count as at its edge. That passed our mark. For impurities of all sorts it missed our pass mark in Ge, since it lacked over a fifth of the levels and it often mistook the change from one guest to another: 29 levels were 24% of the gap off on average, and mostly too high. The tests of the method as it's run here weren't blind: the calculation, and our rules for which values count, were refined after results on those cases had been seen, though nothing was fitted to them. Formation energies were checked only for 8 interstitial 3d metals in Si, and were 0.43 eV (16%) from measured ones on average, and mostly too low.", "formation_energies": "They are VASP's, all shifted by under 0.01 eV, which is our DFT code's difference from it on single points at a charge of +1, each with its own elements. That is because VASP's PAW files here are lighter."}, "values": {"host_band_gap_in_HSE06_eV": 0.81, "stable_charges": [1, 0], "transition_levels": [{"charges": "+1/0", "rests_on": "a hydrogen-like model with r²SCAN's band mass", "above_valence_band_eV": 0.81, "below_conduction_band_eV": 0.0, "kind": "shallow donor"}], "formation_energy_with_fermi_level_at_valence_band_top_eV": {"+1": -0.45, "0": 0.36}, "formation_energy_with_fermi_level_in_mid_gap_eV": -0.04, "growth_for_these_energies": {"favours_the_defect": "most", "chemical_potentials_from_elements_at_0_K_eV": {"Li": -1.84}, "in_equilibrium_with": ["elemental Bi", "solid LiBiSe₂ (structure by analogy)"]}}, "bader_charges": {"method": "Bader's partition of r²SCAN+rVV10's density in our DFT code, on VASP's structures and spins, in units of e. They are usually much smaller than formal charges.", "by_the_cell's_charge": {"+1": {"guest": 0.89, "nearest_neighbours": [{"element": "Bi", "count": 2, "mean_charge": 1.1, "in_the_perfect_crystal": 1.11}, {"element": "Se", "count": 6, "mean_charge": -0.76, "in_the_perfect_crystal": -0.66}]}}}, "second_code": {"method": "Our DFT code repeated the stable states in r²SCAN+rVV10 as single points on VASP's structures and spins, with its own PAW files and its own energies of the elements. It then searched each for a lower electronic state, with the spin free and the atoms held. The structures, the band edges, any change in a larger supercell and any hydrogen-like estimate are taken from the first calculation, so those aren't checked.", "formation_energy_from_the_elements_in_mid_gap": {"VASP_eV": -1.89, "dft_eV": -1.89, "difference_as_percent": 0.0}, "search_by_charge": {"+1": "It found no state more than 0.05 eV lower."}}}, "HSE06": {"method": {"name": "HSE06 supercell at one k-point, with the atoms relaxed from where r²SCAN+rVV10 left them after a search in PBEsol, and corrected for its size, with r²SCAN+rVV10's changes of energy in a larger supercell of 95 atoms at four k-points", "program": "Our DFT code, after the semilocal runs in VASP 6.6.1, with our own scripts for the search, the relaxations and the size correction", "known_error": "As it's run here, against 9 measured levels of interstitials (all in Si or Ge), this method was 0.13 eV off on average, or 12% of the gap (28% at worst), where guessing mid-gap is 26% off. Any that it didn't find in the gap (2) count as at its edge. That missed our pass mark, since it lacked over a fifth of the levels. It gave no value for 1 more. For impurities of all sorts it missed our pass mark in Ge, since it lacked over a fifth of the levels and it often mistook the change from one guest to another: 30 levels were 24% of the gap off on average, and mostly too high. The tests of the method as it's run here weren't blind: the calculation, and our rules for which values count, were refined after results on those cases had been seen, though nothing was fitted to them."}, "values": {"host_band_gap_eV": 0.84, "stable_charges": [1, 0], "transition_levels": [{"charges": "+1/0", "rests_on": "a hydrogen-like model with r²SCAN's band mass", "above_valence_band_eV": 0.84, "below_conduction_band_eV": 0.0, "kind": "shallow donor"}]}}, "DD-RSH-CAM": {"method": {"name": "DD-RSH-CAM supercell at one k-point, with the atoms relaxed from where r²SCAN+rVV10 left them after a search in PBEsol, and corrected for its size, with r²SCAN+rVV10's changes of energy in a larger supercell of 95 atoms at four k-points", "program": "Our DFT code, after the semilocal runs in VASP 6.6.1, with our own scripts for the search, the relaxations and the size correction", "known_error": "As it's run here, against 9 measured levels of interstitials (all in Si or Ge), this method was 0.23 eV off on average, or 20% of the gap (54% at worst), and mostly too high, where guessing mid-gap is 26% off. Any that it didn't find in the gap (2) count as at its edge. That missed our pass mark, since it lacked over a fifth of the levels. It gave no value for 1 more. For impurities of all sorts it missed our pass mark in Ge, since it lacked over a fifth of the levels and it often mistook the change from one guest to another: 30 levels were 23% of the gap off on average, and mostly too high. The tests of the method as it's run here weren't blind: the calculation, and our rules for which values count, were refined after results on those cases had been seen, though nothing was fitted to them."}, "values": {"host_band_gap_eV": 0.75, "stable_charges": [1, 0], "transition_levels": [{"charges": "+1/0", "rests_on": "a hydrogen-like model with r²SCAN's band mass", "above_valence_band_eV": 0.75, "below_conduction_band_eV": 0.0, "kind": "shallow donor"}]}}}, "agreement": "The functionals r²SCAN+rVV10, HSE06 and DD-RSH-CAM agree that this defect can turn positive (a donor level), and that it is stable at a charge of +1 and 0. A level counts here however deep it is, and needn't dope the crystal. The one level that can be compared is (+1/0): r²SCAN+rVV10, HSE06 and DD-RSH-CAM make it shallow by the same hydrogen-like model, and differ by under 1% of the gap. These results aren't independent: the hybrids start from r²SCAN+rVV10's structures and spins, or from each other's, and try no other charge, and r²SCAN+rVV10 takes HSE06's band edges.", "formation_energy_from_the_elements_in_mid_gap": {"about": "The guest comes from its element at 0 K, and any atom that it replaces returns to its own, so no compound limits their chemical potentials. The Fermi level is in the middle of HSE06's gap, and each method has its own lowest charge there. The elements have r²SCAN's structures and magnetic orders in each method, but for weak moments and moves worth under 0.05 eV, and any change that r²SCAN found in a larger supercell is added in each. Unless it's noted otherwise, the r²SCAN and rev-vdW-DF2 values are VASP's, shifted by our DFT code's difference from it on single points in r²SCAN. The HSE06 value comes from the same code and supercells as its levels, with no dispersion forces. The rev-vdW-DF2 value comes from single points in VASP on r²SCAN's structures and spins, at each charge within 0.5 eV of the lowest in r²SCAN. HSE06's and rev-vdW-DF2's formation energies haven't been checked against measurements.", "r²SCAN+rVV10": {"program": "VASP, shifted towards our DFT code", "charge": 1, "energy_eV": -1.89}, "HSE06": {"program": "our DFT code", "charge": 1, "energy_eV": -1.86, "by_charge_with_fermi_level_at_valence_band_top_eV": {"+1": -2.28}}, "rev-vdW-DF2": {"program": "VASP, shifted towards our DFT code", "charge": 1, "energy_eV": -1.76}, "agreement": {"on_the_sign": "they agree", "spread_eV": 0.13, "spread_as_percent_of_the_mean_size": 7}}, "explaining_quantities": {"about": "These are for the first supercell, and the charges that came out stable, except those whose energy is only an estimate. Each functional relaxes from the last one's structure, and stops once it's predicted to gain under 8 meV more (16 in r²SCAN, after its first step), so distances may be a few hundredths of an Å off its own minimum, or still the last one's. One k-point can split bonds that should be equal, by as much as 6% for a soft centre in a narrow gap, and so a splitting of that size doesn't show a real distortion. A guest's move off its site may be false too. Orbitals are Kohn–Sham ones at the supercell's one k-point, which misses the band edges, and count from that functional's own valence-band top with no correction for the cell's charge, so they aren't transition levels. The nearest atoms needn't all be bonded.", "host_band_edges_on_r²SCAN+rVV10's_structure_with_the_mean_potentials_aligned": {"r²SCAN+rVV10": {"valence_band_top_eV": 0.0, "conduction_band_bottom_eV": 0.59}, "HSE06": {"valence_band_top_eV": -0.17, "conduction_band_bottom_eV": 0.64}}, "host_static_permittivity_in_r²SCAN_principal_values": [14.5, 81.7, 81.7], "r²SCAN+rVV10": {"moments_and_shares": "within VASP's atomic spheres", "by_charge": {"+1": {"no_atom_moved_in_this_functional": true, "nearest_atoms_Å": {"Se": [2.74, 2.76, 2.76, 2.76, 2.76, 2.76], "Bi": [3.19, 3.2]}, "largest_move_of_a_host_atom_Å": 0.24, "the_cell's_moment_μB": 0, "highest_filled_orbital": {"eV": -0.33, "percent_on_the_guest": 0}, "lowest_empty_orbital": {"eV": 1.09, "percent_on_the_guest": 0}}}}, "HSE06": {"moments_and_shares": "Hirshfeld's and Voronoi's, in our DFT code", "by_charge": {"+1": {"nearest_atoms_Å": {"Se": [2.74, 2.76, 2.76, 2.76, 2.77, 2.77], "Bi": [3.2, 3.2]}, "largest_move_of_a_host_atom_Å": 0.24, "the_cell's_moment_μB": 0, "highest_filled_orbital": {"eV": -0.32, "percent_on_the_guest": 0}, "lowest_empty_orbital": {"eV": 1.38, "percent_on_the_guest": 1}}}}, "DD-RSH-CAM": {"moments_and_shares": "Hirshfeld's and Voronoi's, in our DFT code", "by_charge": {"+1": {"no_atom_moved_in_this_functional": true, "nearest_atoms_Å": {"Se": [2.74, 2.76, 2.76, 2.76, 2.77, 2.77], "Bi": [3.19, 3.2]}, "largest_move_of_a_host_atom_Å": 0.24, "the_cell's_moment_μB": 0, "highest_filled_orbital": {"eV": -0.34, "percent_on_the_guest": 0}, "lowest_empty_orbital": {"eV": 1.28, "percent_on_the_guest": 1}}}}}, "structure": {"host": {"relaxed_in": "r²SCAN+rVV10", "relaxed_by": "our DFT code", "cell": {"a": 4.145, "c": 29.28}, "sites": [["Bi", "6c", 0, 0, 0.3994], ["Se", "3a", 0, 0, 0], ["Se", "6c", 0, 0, 0.2143]], "starting_structure": "a measured one from the Crystallography Open Database"}, "defect_in_r²SCAN+rVV10": {"supercell_vectors_Å": [[-10.362, 3.589, 0.0], [-4.145, -4.786, -9.76], [-6.217, -5.982, 9.76]], "the_16_nearest_atoms_from_the_guest_by_charge_Å": {"+1": [["Se", -2.0, -1.14, -1.47], ["Se", 2.02, 1.15, 1.48], ["Se", -0.01, 2.34, -1.46], ["Se", 0.02, -2.34, 1.46], ["Se", -2.01, 1.17, 1.49], ["Se", 2.02, -1.15, -1.49], ["Bi", 0.0, 0.0, -3.19], ["Bi", 0.02, 0.0, 3.2], ["Se", -4.14, -2.4, 1.39], ["Se", 0.03, -4.79, -1.39], ["Se", -0.01, 4.79, 1.4], ["Se", 4.16, 2.41, -1.38], ["Se", -4.15, 2.44, -1.39], ["Se", 4.16, -2.43, 1.4], ["Bi", -2.08, -3.57, 2.93], ["Bi", 2.1, 3.57, -2.92]]}}}, "notes": {"on all the methods": ["Charges from +1 to −1 were calculated, in a supercell of 50 atoms whose images lie 11.0 Å apart. There, at one mean-value k-point, away from Γ, VASP relaxed 35 defect structures with PBEsol, and then, with r²SCAN+rVV10, the best at each charge that the defect held. A relaxation stops, often at its first step in the second functional, once it is predicted to gain under 4 meV more in the first or 8 meV in the second (16 after its first step), and that gain is counted. One that runs out of steps may have up to 50 meV left. The size correction (after Kumagai and Oba) uses a static permittivity of 15 to 82 by axis. Of the structures in PBEsol, 24 began from random places, at a charge of +1. An earlier best structure at each such charge was also relaxed further in PBEsol, towards a tolerance of 0.2 meV. Where PBEsol left other forms near the best there, the lowest few were relaxed in r²SCAN+rVV10 too. That stage found no clearly lower state that is counted. Since the first supercell's size can decide between close structures, one more of them, at a charge of +1, was relaxed in r²SCAN+rVV10 in a larger one too. No clearly lower state came of that.", "Only its likeliest places and some random ones were calculated, so a lower one may have been missed.", "A guest that takes a host atom's site, and leaves that atom between the others, can count as this defect too, but the search often misses such forms. The values aren't compared with those of the two as separate defects, which may cost less.", "Only the nearest neighbours are listed, so longer bonds may be left out.", "Every value leaves out spin–orbit coupling, which in r²SCAN+rVV10 narrows the host's gap by 0.55 eV (91%).", "The host was relaxed with its symmetry kept. On a coarser k-mesh that both codes took, VASP's gap with the supercell's PAW files differs from our DFT code's in HSE06 by +0.001 eV (+0.1%), and in DD-RSH-CAM by +0.022 eV (+3.0%).", "DD-RSH-CAM's share of exact exchange comes from the electronic permittivity in r²SCAN, and wasn't made self-consistent. Fitted to the screening in the random-phase approximation on r²SCAN's bands, its inverse range is 1.19 Å⁻¹.", "Spin–orbit coupling closes the host's gap in r²SCAN, or nearly does, and may invert its bands, so that gap's change may understate how far the edges move.", "The search can still miss a lower structure. In 91 settled defects of a random sample, twelve further random starting structures at each charge that they held lowered the least energy at some Fermi level by over 0.1 eV in 11, in r²SCAN's first supercell. The median of those falls was 0.4 eV (17% of the gap), and the largest 1.9 eV. Counting unstable charges too, 27 of 424 states fell by over 0.1 eV. This record's search had one more round than was tested there, and how often that still misses a structure wasn't measured.", "To scale any error here, 0.1 eV is 12% of this crystal's gap in HSE06. The tests and other runs of ours that the methods' notes cite mostly used earlier builds of the programs."], "on r²SCAN+rVV10": ["Aligned by the mean electrostatic potential, HSE06's valence-band top lies 0.17 eV below r²SCAN+rVV10's, and its conduction-band bottom 0.05 eV above r²SCAN+rVV10's, whose gap is 0.59 eV with the supercell's settings. Unless it is said below, a deep level stays put while those edges move, so its depth changes by that edge's shift.", "With r²SCAN+rVV10, VASP also relaxed the states that are stable or nearly so in a larger supercell, of 95 atoms whose images lie 14.3 Å apart, and corrected them likewise. That changed their energies by +0.01 eV at +1. In that cell they and the perfect crystal were last relaxed with four k-points in place of one, which by itself changed their energies by up to 0.01 eV. The results include those changes, while the structures are the first cell's. Any other charge takes the change of the nearest one that was repeated. Counting from the valence-band top, the first cell alone gave (+1/0) shallow, under 0.01 eV from the conduction-band bottom by a hydrogen-like model.", "The level (+1/0) is shallow: no deeper state of its electron was found by a search that began in PBEsol, and a hydrogen-like model with a calculated band mass of 0.17 free-electron masses binds it by under 0.01 eV.", "At a charge of +1, it has 6 Se at 2.75 Å and 2 Bi at 3.19 Å.", "From its element at 0 K, whatever else that would form, it costs 1.85 eV less.", "With the Fermi level less than 0.45 eV above the valence-band top its energy is below zero, so it would form until it had pushed the Fermi level back.", "The chemical potentials rest on energies at 0 K in r²SCAN+rVV10, by our DFT code, of the elements, the host and any competing phases, each relaxed within its symmetry and searched for lower magnetic states in small cells. Those phases were picked from lists of known and predicted crystals by earlier calculations and learned potentials' estimates, so one may have been missed. Unmeasured cells that seem to be only the host with a little of the guest weren't counted.", "The potentials depend on a compound of which our lists have no measured structure. If it isn't really so stable, the defect would usually cost less."], "on HSE06": ["Our DFT code then relaxed the perfect cell and two of the defect's structures in HSE06, on the same lattice but without dispersion forces. The perfect cell's atoms moved by up to 0.03 Å, which gained 0.04 eV, and the defect's structures were given the same moves beforehand. The valence-band top and the gap of 0.84 eV are HSE06's by our DFT code for the crystal's own cell, whose atoms were relaxed likewise, but on a k-mesh and with its symmetry kept. That widened the gap by 0.03 eV.", "At each structure's end our DFT code searched for a lower electronic state, with the net spin free. The atoms were held in that search, so it can miss a state that is lower only once they have moved. For the states that count it found none more than 0.03 eV lower.", "With r²SCAN+rVV10, VASP also relaxed the states that are stable or nearly so in a larger supercell, of 95 atoms whose images lie 14.3 Å apart, and corrected them likewise. That changed their energies by +0.01 eV at +1. In that cell they and the perfect crystal were last relaxed with four k-points in place of one, which by itself changed their energies by up to 0.01 eV. HSE06 wasn't run in that cell, and its energies at those charges are given the same changes. Any other charge takes the change of the nearest one that was repeated.", "As the Fermi level rises through the gap, the defect's charge goes from +1 to 0. (+1/0) is shallow: no deeper state of its electron was found, and a hydrogen-like model with a calculated band mass of 0.17 free-electron masses binds it by under 0.01 eV. No negative state was found to be stable in the gap.", "Counting from the valence-band top, the study from r²SCAN+rVV10's energies, in HSE06's gap of 0.81 eV on r²SCAN's structure, has (+1/0) shallow, under 0.01 eV from the conduction-band bottom by a hydrogen-like model.", "At a charge of +1, it has 6 Se at 2.74 to 2.77 Å and 2 Bi at 3.20 Å.", "In HSE06 some of the charge is in a band at a charge of 0, so that state is left out.", "The defect's own relaxation in HSE06 gained 0.00 eV at +1.", "These further numbers aren't settled. A state at a charge of 0 isn't counted, since some of the charge is in a band. If it is counted, then by HSE06's own states, at +1 and 0, (+1/0) lies 0.41 eV inside the conduction band. The energy of so spread an electron depends on the cell. At its one k-point, the perfect crystal's lowest empty level lies 0.55 eV above the conduction-band bottom, and the electron gains up to 0.09 eV by exchange with itself.", "A shallow level's depth isn't the hybrid's own, since the model takes the mass and permittivity that the study in r²SCAN used."], "on DD-RSH-CAM": ["Our DFT code then relaxed the perfect cell and two of the defect's structures in DD-RSH-CAM, on the same lattice but without dispersion forces. The perfect cell's atoms moved by up to 0.01 Å, which gained 0.01 eV, and the defect's structures were given the same moves beforehand. The valence-band top and the gap of 0.75 eV are DD-RSH-CAM's by our DFT code for the crystal's own cell, whose atoms were relaxed likewise, but on a k-mesh and with its symmetry kept. That widened the gap by 0.02 eV. DD-RSH-CAM's share of exact exchange falls from 100% at short range to 6% at long range, which is the inverse of the crystal's electronic permittivity, and is half way between at 0.4 Å.", "At each structure's end our DFT code searched for a lower electronic state, with the net spin free. The atoms were held in that search, so it can miss a state that is lower only once they have moved. For the states that count it found none more than 0.03 eV lower.", "With r²SCAN+rVV10, VASP also relaxed the states that are stable or nearly so in a larger supercell, of 95 atoms whose images lie 14.3 Å apart, and corrected them likewise. That changed their energies by +0.01 eV at +1. In that cell they and the perfect crystal were last relaxed with four k-points in place of one, which by itself changed their energies by up to 0.01 eV. DD-RSH-CAM wasn't run in that cell, and its energies at those charges are given the same changes. Any other charge takes the change of the nearest one that was repeated.", "As the Fermi level rises through the gap, the defect's charge goes from +1 to 0. (+1/0) is shallow: no deeper state of its electron was found, and a hydrogen-like model with a calculated band mass of 0.17 free-electron masses binds it by under 0.01 eV. No negative state was found to be stable in the gap.", "Counting from the valence-band top, the study from r²SCAN+rVV10's energies, in HSE06's gap of 0.8 eV, has (+1/0) shallow, under 0.01 eV from the conduction-band bottom by a hydrogen-like model.", "At a charge of +1, it has 6 Se at 2.74 to 2.77 Å and 2 Bi at 3.20 Å.", "In DD-RSH-CAM some of the charge is in a band at a charge of 0, so that state is left out.", "The defect's own relaxation in DD-RSH-CAM gained 0.00 eV at +1.", "These further numbers aren't settled. A state at a charge of 0 isn't counted, since some of the charge is in a band. If it is counted, then by DD-RSH-CAM's own states, at +1 and 0, (+1/0) lies 0.39 eV inside the conduction band. The energy of so spread an electron depends on the cell. At its one k-point, the perfect crystal's lowest empty level lies 0.55 eV above the conduction-band bottom, and the electron gains up to 0.11 eV by exchange with itself.", "A shallow level's depth isn't the hybrid's own, since the model takes the mass and permittivity that the study in r²SCAN used."]}, "run_times": ["HSE06 single point, with a search for lower states, in our DFT code (50 atoms): 296 s on 8 vCPUs (Intel Xeon).", "HSE06 relaxation, with a search for lower states, in our DFT code, 3 runs (50 to 51 atoms): 281 to 447 s each on 8 vCPUs (AMD EPYC, Intel Xeon).", "HSE06 band edges of the host in our DFT code (5 atoms): 5 s on 16 vCPUs (AMD EPYC).", "HSE06 relaxation of the host's own cell in our DFT code (5 atoms): 45 s on 8 vCPUs (Intel Xeon).", "HSE06 band edges of the host in our DFT code (5 atoms): 14 s on 8 vCPUs (AMD EPYC).", "DD-RSH-CAM single point, with a search for lower states, in our DFT code (50 atoms): 1,122 s on 8 vCPUs (Intel Xeon).", "DD-RSH-CAM relaxation, with a search for lower states, in our DFT code, 3 runs (50 to 51 atoms): 287 to 375 s each on 8 vCPUs (AMD EPYC, Intel Xeon).", "DD-RSH-CAM band edges of the host in our DFT code, 2 runs (5 atoms): 8 to 17 s each on 16 vCPUs (AMD EPYC, Intel Xeon).", "DD-RSH-CAM relaxation of the host's own cell in our DFT code (5 atoms): 32 s on 8 vCPUs (AMD EPYC).", "HSE06 single point of a reference in our DFT code (1 atoms): 7 s on 8 vCPUs (AMD EPYC).", "r²SCAN+rVV10 single point, with a search for lower states, in our DFT code, 2 runs (50 to 51 atoms): 42 to 200 s each on 8 vCPUs (AMD EPYC, Intel Xeon).", "r²SCAN+rVV10 single point of a reference in our DFT code (1 atoms): 7 s on 8 vCPUs (Intel Xeon)."]}